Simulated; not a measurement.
{"formula": "CaMg5Pd6", "space_group": "P2/m", "property": "Bader charges", "method": {"name": "r²SCAN, with Bader's analysis of the density", "program": "our DFT code", "known_error": "In our tests on over 100 crystals, our DFT code's and VASP's mean charges of an element differed by 0.01 e in the median, and by about 0.3 e at most, in perchlorates, where our DFT code's match a calculation with all the electrons."}, "notes": ["A Bader charge is not an oxidation state: in a salt it's usually smaller, and in an alloy it also counts how the atoms share the space.", "Our own script averages the atoms' charges, and gives any maximum of the density on a bond between two like atoms of a non-metal or metalloid to those atoms.", "Electrons between the atoms, as in an electride, count as an atom's unless the density has a maximum there."], "values": {"mean_charges_e": {"Ca": 1.29, "Mg": 1.57, "Pd": -1.52}, "mean_basin_volumes_Å3": {"Ca": 11.9, "Mg": 5.8, "Pd": 26.5}}, "structure": {"cell": {"a": 4.473, "b": 6.642, "c": 7.005, "beta": 106.39}, "sites": [["Ca", "1a", 0, 0, 0], ["Mg", "1b", 0, 0.5, 0], ["Mg", "2m", 0.3297, 0, 0.6575], ["Mg", "2n", 0.333, 0.5, 0.6684], ["Pd", "2j", 0.5, 0.2668, 0], ["Pd", "4o", 0.1724, 0.2607, 0.3422]], "relaxed_in": "r²SCAN", "starting_structure": "a calculated one from the Alexandria database"}, "ground_state": {"method": "r²SCAN", "program": "our DFT code", "energy_above_hull_meV_per_atom": 35, "magnetic_order": "none"}, "run_times": {"this_property": ["Our DFT code, r²SCAN single point with Bader charges (12 atoms, 440 k-points): 10 s on 16 vCPUs (AMD EPYC)."]}}